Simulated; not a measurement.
{"formula": "PdCu4Au5", "space_group": "P4/mmm", "property": "electric field gradients and quadrupole couplings", "method": {"name": "r²SCAN", "program": "dft", "known_error": "These runs use's own PAW data, which differ from the ground state's."}, "notes": ["The gradients are for atoms at rest. Vzz is the tensor's principal value of largest size. A coupling is the size of eQVzz/h, for the isotope's tabulated quadrupole moment Q (Stone, IAEA, INDC(NDS)-0833, 2021). A site's number counts its element's sites in the structure's order.", "Spin–orbit coupling is left out, which can move the gradients at and beside Au. In our tests it moved some heavy elements' by next to nothing, and Bi's in Bi₂Se₃ by over half."], "caution": "Some of these results are doubtful; see the notes after them.", "structure": {"cell": {"a": 2.912, "c": 17.506}, "sites": [["Pd", "1a", 0, 0, 0], ["Cu", "2g", 0, 0, 0.206], ["Cu", "2g", 0, 0, 0.402], ["Au", "1d", 0.5, 0.5, 0.5], ["Au", "2h", 0.5, 0.5, 0.1099], ["Au", "2h", 0.5, 0.5, 0.3041]], "relaxed_in": "r²SCAN", "starting_structure": "a calculated one from the Alexandria database"}, "values": {"sites": {"Pd": {"Vzz_1e21_V_per_m2": null}, "Cu1": {"Vzz_1e21_V_per_m2": -0.62, "asymmetry": 0.0, "isotope": "63Cu", "quadrupole_coupling_size_MHz": 3.29, "highest_NQR_line_MHz": 1.64}, "Cu2": {"Vzz_1e21_V_per_m2": -0.64, "asymmetry": 0.0, "isotope": "63Cu", "quadrupole_coupling_size_MHz": 3.4, "highest_NQR_line_MHz": 1.7}, "Au1": {"Vzz_1e21_V_per_m2": 5.46, "asymmetry": 0.0, "Vzz_axis": "along c", "isotope": "197Au", "quadrupole_coupling_size_MHz": 72.2, "highest_NQR_line_MHz": 36.1}, "Au2": {"Vzz_1e21_V_per_m2": 3.0, "asymmetry": 0.0, "Vzz_axis": "along c", "isotope": "197Au", "quadrupole_coupling_size_MHz": 39.7, "highest_NQR_line_MHz": 19.9}, "Au3": {"Vzz_1e21_V_per_m2": 4.87, "asymmetry": 0.0, "Vzz_axis": "along c", "isotope": "197Au", "quadrupole_coupling_size_MHz": 64.4, "highest_NQR_line_MHz": 32.2}}}, "ground_state": {"method": "r²SCAN", "program": "dft", "energy_above_hull_meV_per_atom": 9, "magnetic_order": "none"}, "notes_on_the_results": {"notes": ["In 10²¹ V/m², Vzz comes out as +0.72 (asymmetry 0.00) at Pd. That isn't given as a value, since it changes much with the k-points.", "By Löwdin's projections in the DFT code, Au1's d orbitals hold 9.77 electrons, and dxy + dx²−y² − (dxz + dyz)/2 − dz² is −0.01, with z along the axis of Vzz; Au2's d orbitals hold 9.75 electrons, and dxy + dx²−y² − (dxz + dyz)/2 − dz² is 0.00, with z along the axis of Vzz; Au3's d orbitals hold 9.76 electrons, and dxy + dx²−y² − (dxz + dyz)/2 − dz² is −0.01, with z along the axis of Vzz. These counts move charge from anions to cations, so they compare only between sites with like neighbours, and to about 0.03 electron. A positive imbalance makes Vzz more positive, but uneven p orbitals, which aren't counted, often outweigh it.", "The gradient at Au1, Au2 and Au3 is less sure than the known error says. Those of linear gold(I) were 11 to 38% too small, and those of square-planar gold(III) up to 1.9 mm/s off, most of all where the measured one is near zero.", "At Cu1 and Cu2, a coarser mesh of k-points may change the gradient by up to a quarter, or by 0.04 × 10²¹ V/m² where it is small."]}, "run_times": {"this_property": ["r²SCAN single point with electric field gradients (10 atoms, 2,646 k-points): 2.5 min on 4 vCPUs (Intel Xeon).", "r²SCAN single point with electric field gradients on a coarser k-mesh as a check (10 atoms, 1,296 k-points): 29 s on 4 vCPUs (Intel Xeon).", "r²SCAN single point (10 atoms, 576 k-points): 29 s on 4 vCPUs (AMD EPYC).", "Together these used 14 vCPU-minutes."]}}